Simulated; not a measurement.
{"formula": "CsRb2Pb2F7", "space_group": "C2/m", "property": "Bader charges", "method": {"name": "r²SCAN, with Bader's analysis of the density", "program": "our DFT code", "known_error": "In our tests on over 100 crystals, our DFT code's and VASP's mean charges of an element differed by 0.01 e in the median, and by about 0.3 e at most, in perchlorates, where our DFT code's match a calculation with all the electrons."}, "notes": ["A Bader charge is not an oxidation state: in a salt it's usually smaller, and in an alloy it also counts how the atoms share the space.", "Our own script averages the atoms' charges, and gives any maximum of the density on a bond between two like atoms of a non-metal or metalloid to those atoms.", "The values leave out spin–orbit coupling.", "The remaining notes are on the crystal's structure and ground state.", "Without spin–orbit coupling, the gap in r²SCAN of a halide of Tl or Pb is typically about 10% too narrow.", "With spin–orbit coupling a gap in r²SCAN is usually too narrow, so it needn't be nearer the real one than the gap without."], "structure": {"cell": {"a": 6.64, "b": 6.993, "c": 12.187, "beta": 104.79}, "sites": [["Cs", "2a", 0, 0, 0], ["Rb", "4i", 0.1518, 0, 0.3694], ["Pb", "4i", 0.4172, 0, 0.7935], ["F", "2b", 0, 0.5, 0], ["F", "4i", 0.2577, 0, 0.5959], ["F", "8j", 0.1555, 0.2153, 0.8002]], "relaxed_in": "r²SCAN", "starting_structure": "a calculated one from the Alexandria database"}, "values": {"mean_charges_e": {"Cs": 0.92, "Rb": 0.9, "Pb": 1.56, "F": -0.83}, "mean_basin_volumes_Å3": {"Cs": 37.0, "Rb": 28.4, "Pb": 21.5, "F": 18.1}}, "ground_state": {"method": "r²SCAN", "program": "our DFT code", "energy_above_hull_meV_per_atom": 36, "magnetic_order": "none"}, "notes_on_the_results": {"notes": ["The basins leave out 4% of the cell, where the density is under 0.001 electrons per bohr³."]}, "run_times": {"this_property": ["Our DFT code, r²SCAN single point with Bader charges (12 atoms, 147 k-points): 25 s on 4 vCPUs (Intel Xeon)."]}}